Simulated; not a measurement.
{"formula": "Ca4VF10", "space_group": "C2/m", "property": "lattice thermal conductivity", "of": {"temperature_K": 600}, "method": {"name": "the phonons' Boltzmann equation with three-phonon, four-phonon and isotope scattering but none by spins, and wave-like tunnelling between branches, on forces from r²SCAN+U", "program": "The DFT code, phono3py 4.13 and FourPhonon 1.3, with our own scripts for the force constants", "known_error": "In our tests near 300 K, some in PBEsol, crystals that were too anharmonic for this method or had imaginary modes came out at 0.3 to 4 times the measured value."}, "notes": ["The crystal is taken as perfectly ordered, and any mixing of its elements on one kind of site, as in a solid solution, would usually lower the conductivity, and greatly if their masses differ widely.", "The forces are those of the antiferromagnetic state that was calculated, at 0 K. Heat that the spins carry is left out, and so is their scattering of phonons. That scattering would lower the lattice's part, above all where the spins are disordered. In our test at 300 K, MnF₂, MnO and MnTe, and NiO and Fe₂O₃ with a U, came out at 0.7 to 1.4 times their measured conductivities, but Cr₂O₃ at 3.4 times.", "An element's sites are numbered in the order in which the structure lists them.", "Wavevectors q are in the reciprocal axes of the conventional cell.", "The remaining notes are on the crystal's structure and ground state.", "In our tests on five chlorides and bromides, the gap in r²SCAN with a U was up to 1.5 eV too narrow. We have tested no fluoride, whose gap may be several eV too narrow.", "r²SCAN+U can choose the wrong magnetic order, or give one to a crystal that really has none."], "caution": "Some of these results are doubtful; see the notes after them.", "structure": {"cell": {"a": 6.841, "b": 3.722, "c": 15.459, "beta": 96.68}, "sites": [["Ca", "4i", 0.1969, 0, 0.6026], ["Ca", "4i", 0.409, 0, 0.1918], ["V", "2a", 0, 0, 0], ["F", "4i", 0.0643, 0, 0.1391], ["F", "4i", 0.1487, 0, 0.4491], ["F", "4i", 0.2453, 0, 0.7565], ["F", "4i", 0.3619, 0, 0.0425], ["F", "4i", 0.4575, 0, 0.3458]], "relaxed_in": "r²SCAN+U (U = 1 eV on V)", "starting_structure": "a calculated one from the Alexandria database"}, "values": {"conductivity_W_per_m_K": null}, "ground_state": {"method": "r²SCAN+U", "program": "dft", "energy_above_hull_meV_per_atom": 50, "magnetic_order": "antiferromagnetic"}, "notes_on_the_results": {"notes": ["The conductivity isn't settled, since at 600 K the calculated widths of its phonons are on average 12.8% of their frequencies, and we trust this perturbation theory only up to 8%. The fitted force constants give no imaginary phonon.", "The solution itself came to 2.36 W/(m K), as a mean over directions. That and the figures below may be far off, and count as no values. In our tests, crystals that were too anharmonic mostly came out at 0.4 to 0.9 times their measured conductivities, but CuI at 4 times. The force constants were fitted to the forces in 48 randomly displaced supercells, with Born charges found by perturbation theory with PBEsol+U, on the crystal as relaxed in that, with a U of 2.4 eV on V.", "By direction, the solution came to 2.11 W/(m K) along a, 2.35 along b and 2.65 along c.", "The heat capacity is 3.07 MJ/(m³ K). In displacements as large as classical thermal motion's, the cubic forces are 27% of the harmonic ones. The strongest bonds set that figure, which says little of a loosely held atom. Over all the modes, most of which carry little heat, the phonons' widths are on average 12.8% of their frequencies. Four-phonon collisions make 15% of the scattering of those that carry the heat.", "Half of the heat is carried by phonons below 94 cm⁻¹, and nine tenths below 266, in a spectrum that reaches 484. Half is carried by free paths of over 3.7 nm, in modes that hold 1.2% of the heat capacity. Half is carried by phonons that are faster than 3.5 km/s, and half by those that live longer than 0.99 ps. These medians follow whichever modes still carry the heat, so more scattering can raise them.", "By frequency, in steps of 50 cm⁻¹ from zero, the shares of the heat are 23, 28, 22, 10, 5, 6 and 3%, with 3% above 350. By branch, counted from the lowest at each wavevector, the first 6 carry 8, 19, 12, 11, 10 and 5%, and the other 39 together 35%.", "These are the 8 modes with the largest shares of the heat on this mesh of 546 wavevectors, each with its number of equivalent wavevectors, its frequency, speed and lifetime, and their joint share: branch 2 at q = (0, 1/13, 0), ×2, 29 cm⁻¹, 4.1 km/s, 14 ps, 2.6%; branch 2 at q = (0, 0, 1/3), ×2, 28 cm⁻¹, 4.0 km/s, 13 ps, 2.5%; branch 3 at q = (0, 0, 1/3), ×2, 47 cm⁻¹, 6.5 km/s, 4.8 ps, 2.4%; branch 4 at q = (1/7, 0, −1/3), ×2, 68 cm⁻¹, 6.9 km/s, 4.6 ps, 2.3%; branch 5 at q = (0, 1/13, 1/3), ×4, 68 cm⁻¹, 6.6 km/s, 2.6 ps, 2.2%; branch 1 at q = (0, 0, 1/3), ×2, 28 cm⁻¹, 4.0 km/s, 11 ps, 2.1%; branch 2 at q = (1/7, 0, 0), ×2, 27 cm⁻¹, 3.9 km/s, 12 ps, 2.0%; branch 3 at q = (1/7, 0, 0), ×2, 43 cm⁻¹, 6.2 km/s, 4.2 ps, 1.7%. The modes nearest Γ also stand for the longer waves that the mesh misses, so their shares, and those of the lowest frequencies, depend on the mesh.", "It would be 11% higher without four-phonon scattering, the same with one isotope of each element, and the same by relaxation times, which treat every collision as resisting the flow. Tunnelling between modes gives 44% of it, or 1.0 W/(m K), which is left out of the shares of the heat above. Our own correction for the longest sound waves, which phono3py's mesh samples poorly, gives 7% of the conductivity. In grains of 100 nm, whose walls scatter every phonon, it is 2.23 W/(m K), or 94% as much. That includes 1.0 W/(m K) of tunnelling, which was calculated again with the walls' scattering added to the modes' widths. Of the heat in those grains, tunnelling aside, half is carried below 104 cm⁻¹ and nine tenths below 273, and the lowest three branches carry 35%. With tunnelling, the conductivity within such a grain is 1.98 W/(m K) along a, 2.24 along b and 2.47 along c. Tunnelling isn't calculated again for the mean values without four-phonon scattering and with one isotope of each element, but is held at 1.0 W/(m K).", "By the fitted force constants, the lowest optical mode at Γ is 81 cm⁻¹, moving the atoms mostly along a, with 43% of its kinetic energy on F (15% on F2 and 15% on F4), 35% on Ca (31% on Ca1) and 23% on V; and the lowest mode of the waves that double the cell, at q = (0, 0, 1/2), is 41 cm⁻¹, moving the atoms mostly along b, with 45% of its kinetic energy on F (17% on F4 and 14% on F1), 30% on Ca (26% on Ca2) and 25% on V. A mode can be low because its atoms are heavy, so these shares needn't show which atom is held most loosely.", "At 600 K its phonons are strongly damped. Heat then also shifts their frequencies, which is left out, and can change the value by a third or more.", "A separate calculation of its harmonic spectrum, by frozen waves, found no imaginary mode at its own wavevectors.", "The remaining notes are on the crystal's structure and ground state.", "The crystal's relaxation began in space group R-3m with 15 atoms in the primitive cell, and didn't keep that symmetry."]}, "run_times": {"this_property": ["Drawing of randomly displaced supercells: 2 s on 4 vCPUs (AMD EPYC).", "r²SCAN+U single point, 52 runs (spin-polarised): from 28 s (90 atoms, 4 k-points) to 3.7 min (150 atoms, 6 k-points) on 16 vCPUs, summing to 69 min.", "PBEsol+U single point (30 atoms, 36 k-points, spin-polarised): 47 s on 4 vCPUs (Intel Xeon).", "PBEsol+U single point (30 atoms, 100 k-points, spin-polarised): 14 s on 16 vCPUs (Intel Xeon).", "PBEsol+U relaxation (30 atoms, 36 k-points, spin-polarised, 6 steps): 12 s on 16 vCPUs (AMD EPYC).", "PBEsol+U single point with band energies, 2 runs (30 atoms, 100 k-points, spin-polarised): 18 s (bands at 25 k-points) and 53 s (bands at 61 k-points) on 16 vCPUs.", "PBEsol+U DFPT permittivity and Born charges with their ground state (30 atoms, 48 k-points, further k-points of its own for the field's response, spin-polarised): 77 s on 16 vCPUs (Intel Xeon).", "phono3py and FourPhonon, phonon Boltzmann transport with three-phonon scattering and randomly sampled four-phonon processes, after a fit of force constants to given forces (15 atoms, 546 three-phonon q-points): 9.0 min on 16 vCPUs (AMD EPYC).", "Together these used 22 vCPU-hours."]}}